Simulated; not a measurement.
{"formula": "Sr6AgZn2", "space_group": "C2/m", "property": "Bader charges", "method": {"name": "r²SCAN, with Bader's analysis of the density", "program": "our DFT code", "known_error": "In our tests on over 100 crystals, our DFT code's and VASP's mean charges of an element differed by 0.01 e in the median, and by about 0.3 e at most, in perchlorates, where our DFT code's match a calculation with all the electrons."}, "notes": ["Sites are numbered by element in the order of the structure's list, and are given only where an element's atoms differ by 0.05 e or more.", "A Bader charge is not an oxidation state: in a salt it's usually smaller, and in an alloy it also counts how the atoms share the space.", "Our own script averages the atoms' charges, and gives any maximum of the density on a bond between two like atoms of a non-metal or metalloid to those atoms.", "Electrons between the atoms, as in an electride, count as an atom's unless the density has a maximum there.", "The remaining notes are on the crystal's structure and ground state.", "r²SCAN can give a metal moments that are too large, or that the real one lacks, and can choose the wrong order."], "values": {"mean_charges_e": {"Sr": 0.94, "Ag": -2.02, "Zn": -1.81}, "charges_of_unlike_sites_e": {"Sr1": 1.11, "Sr2": 1.01, "Sr3": 1.05, "Sr4": 0.9, "Sr5": 0.87, "Sr6": 1.02, "Sr7": 0.98, "Sr8": 0.74, "Ag1": -2.19, "Ag2": -1.85, "Zn1": -1.7, "Zn2": -1.72, "Zn3": -1.69, "Zn4": -2.13}, "mean_basin_volumes_Å3": {"Sr": 32.3, "Ag": 59.1, "Zn": 48.8}}, "structure": {"cell": {"a": 15.765, "b": 11.295, "c": 15.765, "beta": 91.44}, "sites": [["Sr", "4i", 0.0208, 0, 0.2943], ["Sr", "4i", 0.2075, 0, 0.4541], ["Sr", "4i", 0.2914, 0, 0.0268], ["Sr", "4i", 0.4509, 0, 0.208], ["Sr", "8j", 0.0873, 0.3298, 0.4111], ["Sr", "8j", 0.0881, 0.1682, 0.9138], ["Sr", "8j", 0.1564, 0.2708, 0.1608], ["Sr", "8j", 0.1586, 0.2349, 0.6563], ["Ag", "4i", 0.2067, 0, 0.7902], ["Ag", "4i", 0.2281, 0, 0.2322], ["Zn", "4g", 0, 0.394, 0], ["Zn", "4h", 0, 0.1066, 0.5], ["Zn", "4i", 0.0976, 0, 0.1018], ["Zn", "4i", 0.4153, 0, 0.4169]], "relaxed_in": "r²SCAN", "starting_structure": "a calculated one from the Alexandria database"}, "ground_state": {"method": "r²SCAN", "program": "our DFT code", "energy_above_hull_meV_per_atom": 49, "magnetic_order": "ferrimagnetic"}, "notes_on_the_results": {"notes": ["The remaining notes are on the crystal's structure and ground state.", "The crystal's relaxation began in space group Immm with 18 atoms in the primitive cell, and didn't keep that symmetry."]}, "run_times": {"this_property": ["Our DFT code, r²SCAN single point with Bader charges, with its SCF unconverged (36 atoms, 96 k-points, spin-polarised): 22 min on 16 vCPUs (AMD EPYC).", "Our DFT code, r²SCAN single point with Bader charges (36 atoms, 96 k-points, spin-polarised): 2.1 h on 32 vCPUs (Intel Xeon).", "Together these used 72 vCPU-hours."]}}